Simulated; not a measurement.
{"formula": "C18H14F4I2N2S2", "space_group": "P-1", "property": "band gap under pressure", "method": {"name": "r²SCAN+rVV10, from cells of slightly less and more volume with the shape and atoms relaxed, at 0 K", "program": "dft", "known_error": "In our tests of r²SCAN on nine mostly stiff crystals without moments, the gap's dE/d ln V was on average 1.0 eV from the measured one and its dE/dP 7 meV per GPa, though a soft crystal's error per GPa can be many times that."}, "notes": ["Its molecules, chains or layers are only weakly bound to one another, so the modulus, and any slope per GPa, is rough.", "The slopes leave out spin–orbit coupling, which can change them.", "The remaining notes are on the crystal's structure and ground state.", "In a crystal of molecules, the gap in r²SCAN+rVV10 was typically 35 to 45% narrower than by G₀W₀ in our tests."], "caution": "Some of these results are doubtful; see the notes after them.", "structure": {"cell": {"a": 6.742, "b": 7.607, "c": 10.502, "alpha": 80.87, "beta": 79.14, "gamma": 86.14}, "sites": [["C", "2i", 0.1032, 0.4766, 0.4597], ["C", "2i", 0.1931, 0.1653, 0.1777], ["C", "2i", 0.2345, 0.0859, 0.0549], ["C", "2i", 0.2869, 0.8802, 0.9229], ["C", "2i", 0.2927, 0.033, 0.8263], ["C", "2i", 0.3125, 0.7111, 0.885], ["C", "2i", 0.3229, 0.019, 0.6933], ["C", "2i", 0.3424, 0.6973, 0.7528], ["C", "2i", 0.3473, 0.8495, 0.6577], ["H", "2i", 0.0436, 0.1294, 0.2328], ["H", "2i", 0.198, 0.31, 0.1584], ["H", "2i", 0.3035, 0.1138, 0.2395], ["H", "2i", 0.3087, 0.594, 0.9592], ["H", "2i", 0.3244, 0.1366, 0.62], ["H", "2i", 0.3678, 0.8348, 0.555], ["H", "2i", 0.3622, 0.5669, 0.7223], ["N", "2i", 0.2545, 0.9158, 0.05], ["S", "2i", 0.255, 0.2205, 0.9029], ["I", "2i", 0.1815, 0.6695, 0.2818], ["F", "2i", 0.0981, 0.3121, 0.4283], ["F", "2i", 0.2465, 0.4712, 0.535]], "relaxed_in": "r²SCAN+rVV10", "starting_structure": "a measured one from the Crystallography Open Database"}, "values": {"gap_slope_with_pressure_meV_per_GPa": 41.9, "gap_slope_with_log_volume_eV": -0.39, "least_direct_gap_slope_with_log_volume_eV": -0.69, "hydrostatic_bulk_modulus_GPa": 9.3}, "ground_state": {"method": "r²SCAN+rVV10", "program": "dft", "energy_above_hull_meV_per_atom": 279, "band_gap_eV": 3.69, "band_gap_with_spin_orbit_eV": 3.69, "magnetic_order": "none"}, "notes_on_the_results": {"notes": ["With 2% less and more volume (steps of 0.02 in ln V), and the shape and atoms relaxed, the pressure changes by +0.20 and −0.17 GPa, which is a bulk modulus of 9.3 GPa. Each 1% of volume changes a by 0.46%, b by 0.35% and c by 0.21%, and the angles too.", "The r²SCAN+rVV10 gap changes by +6 meV when squeezed and by −9 meV when stretched, so dE/d ln V is −0.39 eV and dE/dP is 41.9 meV per GPa.", "The least direct gap changes by +12 meV when squeezed and by −16 meV when stretched, so its dE/d ln V is −0.69 eV and its dE/dP is 74.9 meV per GPa.", "A slope of under 1 eV in the volume is within the method's error, so even its sign is unsure."]}, "run_times": {"this_property": ["r²SCAN+rVV10 relaxation in a fixed cell, 11 runs (42 atoms, 84 k-points): from 25 s (1 step) to 3.2 min (9 steps) on 16 vCPUs (Intel Xeon), summing to 15 min.", "r²SCAN+rVV10 single point with band energies, 3 runs (42 atoms, 18 k-points, bands at 38 k-points): 11 to 20 s each on 16 vCPUs (Intel Xeon), summing to 44 s.", "Together these used 4.3 vCPU-hours."]}}